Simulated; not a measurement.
{"formula": "PtSn2", "space_group": "Pnnm", "property": "orbital make-up of the electronic states", "method": {"name": "r²SCAN, with Löwdin's projections of the states", "program": "our DFT code", "known_error": "In our tests on 61 crystals, our DFT code and VASP agreed within 0.05 eV on a centre and 1 point on a share nine times in ten, but another choice of orbitals often changes a share by 10 to 60% of itself, and typically moves a centre by 0.1 eV, or by 0.3 for an early metal's d and 0.7 for a metal's p."}, "notes": ["Our DFT code projects the states on free atoms' orbitals, made orthogonal by Löwdin's method, and our own script averages over energy, so counts and shares are approximate.", "A shell's centre is the mean energy of the middle 80% of its filled states, over all its element's atoms, and its marks are the means around their 10% and 90% points. Its count includes its share of the bonds, so a formally empty shell has one too.", "Energies are from the Fermi level, and states are counted down to −12 eV, or −17 for Sn 5s and Sn 5p. A shell may have gaps between its marks, so its centre is a mean and needn't be a level. Weight in a distant band can pull a mark far out, and the centre too.", "Densities of states are of both spins, and are converged to about 5%, except beside narrow peaks and in dips. Those at the Fermi level are averaged over about 0.1 eV, so beside a steep edge they take in its tail.", "The rest of the states lies in shells that aren't named, such as most elements' outer s, or in no orbital, as between the atoms. Most metals' empty p shells aren't projected on, so their neighbours' counts and shares take in part of that weight.", "These states are calculated without spin–orbit coupling, which would split Pt 5d and Sn 5p."], "structure": {"cell": {"a": 5.885, "b": 6.634, "c": 3.62}, "sites": [["Pt", "2a", 0, 0, 0], ["Sn", "4g", 0.2005, 0.3639, 0]], "relaxed_in": "r²SCAN", "starting_structure": "a calculated one from the Alexandria database"}, "values": {"filled_shells": {"Pt 5d": {"electrons_per_atom": 9.0, "centre_eV": -3.64, "lower_mark_eV": -5.3, "upper_mark_eV": -2.2}, "Sn 5s": {"electrons_per_atom": 1.6, "centre_eV": -7.09, "lower_mark_eV": -9.6, "upper_mark_eV": -2.2}, "Sn 5p": {"electrons_per_atom": 2.4, "centre_eV": -3.09, "lower_mark_eV": -7.2, "upper_mark_eV": -0.5}}, "states_at_the_fermi_level_per_eV_per_atom": 0.49, "mean_states_per_eV_per_atom_in_ranges_from_the_fermi_level": {"−1.5 to 0 eV": 0.47, "−0.3 to 0 eV": 0.47, "0 to 0.3 eV": 0.46, "0 to 1.5 eV": 0.31}, "shares_at_the_fermi_level_percent": {"Sn 5p": 72, "Pt 5d": 12, "Sn 5s": 9, "the rest": 6}, "states_at_the_fermi_level_per_eV_per_atom_of_its_element": {"Pt 5d": 0.18, "Sn 5s": 0.066, "Sn 5p": 0.53}}, "ground_state": {"method": "r²SCAN", "program": "our DFT code", "energy_above_hull_meV_per_atom": 24, "magnetic_order": "none"}, "notes_on_the_results": {"notes": ["Within 1.5 eV of the Fermi level the density of states, per eV and atom and averaged over about 0.1 eV, is highest (0.50) at +0.05 eV. Within 1.5 eV of the Fermi level it is lowest (0.15) at +1.25 eV.", "The remaining notes are on the crystal's structure and ground state.", "The crystal lies 24 meV per atom above another structure of this formula, a measured one (COD 1539835) in space group Fm-3m."]}, "run_times": {"this_property": ["Our DFT code, r²SCAN single point with density of states (6 atoms, 360 k-points, 1,980-point k-mesh for the density of states): 31 s on 16 vCPUs (Intel Xeon)."]}}